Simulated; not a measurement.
{"formula": "Am2CmN3", "space_group": "P-3m1", "property": "band gap", "method": {"name": "HSE06, without phonons or spin–orbit coupling", "program": "dft", "known_error": "In our tests HSE06 left no gap in two magnets that are measured to have one of about 1 eV or more."}, "notes": ["The calculation keeps the crystal's symmetry, so it could miss a gap that needs orbitals or charges to order, or atoms to pair.", "The remaining notes are on the crystal's structure and ground state.", "Nearly all the compounds of Am and Cm from which the hull is built are copies of like elements' compounds, so a missing competing phase is likelier than usual.", "A partly filled 5f shell has several states in r²SCAN, and a calculation can end in one that is up to 0.1 eV per atom above the lowest, with another gap and another ranking of the magnetic orders. In our tests, r²SCAN's volumes for metals with moments on americium ran from 4 to 15% too large. In our tests against measurement, r²SCAN bound trivalent americium too weakly, by about 0.8 eV for each Am atom, and tetravalent by 0.4. So it can make americium divalent where it really isn't.", "The ground state's moments on americium are the spins alone, without the orbital moments that spin–orbit coupling brings. In trivalent americium, the usual kind, the orbital moment cancels the spin, so americium may really have no moment.", "DFT can miss strong correlation in the 5f bands of americium, so the real states at the Fermi level may be quite different.", "r²SCAN can give a metal moments that are too large, or that the real one lacks, and can choose the wrong order."], "caution": "Some of these results are doubtful; see the notes after them.", "structure": {"cell": {"a": 3.545, "c": 8.671}, "sites": [["Am", "2d", "1/3", "2/3", 0.3335], ["Cm", "1a", 0, 0, 0], ["N", "1b", 0, 0, 0.5], ["N", "2d", "1/3", "2/3", 0.8328]], "relaxed_in": "r²SCAN", "starting_structure": "a guess, made by putting other elements into another crystal's structure, with its cell estimated from like compounds, by learned potentials and a fit to DFT's volumes"}, "values": {"band_gap_eV": 0.0}, "ground_state": {"method": "r²SCAN", "program": "dft", "energy_above_hull_meV_per_atom": 5, "band_gap_eV": 0.0, "band_gap_with_spin_orbit_eV": 0.0, "magnetic_order": "ferromagnetic"}, "notes_on_the_results": {"notes": ["It isn't counted as a half-metal in HSE06: the minority spin has a gap of 1.97 eV, but the Fermi level lies at or beyond its upper edge.", "HSE06's state is the lower of two that were found with the d or f orbitals filled differently, by 104 meV per atom.", "The remaining notes are on the crystal's structure and ground state.", "Spin–orbit coupling takes the ground state's density of states at the Fermi level from 0.83 to 1.03 per eV per atom. So large a change may come from a sharp peak, and is then unreliable."]}, "run_times": {"this_property": ["HSE06 single point with band energies, 2 runs (6 atoms, 144 k-points, bands at 3 k-points, spin-polarised): 1.9 to 2.5 min each on 16 vCPUs (Intel Xeon).", "PBEsol+U single point, 4 runs (6 atoms, 36 k-points, spin-polarised): 6 to 18 s each on 4 vCPUs (Intel Xeon), summing to 37 s.", "PBEsol+U search for the lowest filling of the orbitals (6 atoms, 36 k-points, spin-polarised, light settings): 30 s on 4 vCPUs (Intel Xeon).", "Together these used 75 vCPU-minutes."]}}